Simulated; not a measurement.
{"formula": "Rb2TaBr6", "space_group": "Fm-3m", "property": "relaxed structure and formation energy", "method": {"name": "r²SCAN+rVV10", "program": "dft"}, "notes": ["A learned potential took the relaxation's first steps, and DFT finished it. No distortion of lower symmetry was looked for, except any that an order of spins or orbitals brings, so the crystal may be unstable against one.", "The hull is built from a list of measured and predicted phases of these elements, in the same method. Most of those were relaxed by a learned potential and then loosely by DFT, which in a few left the potential's cell as it was.", "In our tests the cohesive energies of 22 transition metals missed by 0.4 eV per atom on average, and a compound carries its elements' errors in proportion.", "The formation energy is relative to bcc Rb, bcc Ta and solid Br₂.", "Without a U, the gap in r²SCAN+rVV10 of a compound with moments on an open d shell can be several times too narrow.", "The calculation leaves out spin–orbit coupling, which is strong on Ta, and can change or remove the moments, and with them the order and any gap.", "r²SCAN+rVV10 can choose the wrong magnetic order, or give one to a crystal that really has none."], "caution": "Some of these results are doubtful; see the notes after them.", "structure": {"cell": {"a": 10.48}, "sites": [["Rb", "8c", 0.25, 0.25, 0.25], ["Ta", "4a", 0, 0, 0], ["Br", "24e", 0.2448, 0, 0]], "relaxed_in": "r²SCAN+rVV10", "before_relaxation": {"source": "a calculated one, made by putting other elements into a structure from the Materials Project or the Crystallography Open Database and relaxing it with the learned potential PET-OMat", "space_group": "Fm-3m", "cell": {"a": 10.911}, "sites": [["Rb", "8c", 0.25, 0.25, 0.25], ["Ta", "4a", 0, 0, 0], ["Br", "24e", 0.2368, 0, 0]]}}, "values": {"formation_energy_eV_per_atom": -1.509, "energy_above_hull_meV_per_atom": 0, "cohesive_energy_eV_per_atom": 3.61, "band_gap_eV": 0.22, "gap_is_direct": false, "least_direct_gap_eV": 0.46, "density_g_per_cm3": 4.8, "volume_Å3_per_atom": 31.97, "magnetic_order": "ferromagnetic", "kind_of_order_is_decided_in_this_method": true, "net_moment_μB_per_formula_unit": 1.0, "dimensions_of_bonding": 3, "is_polar": false, "nearest_neighbours_Å": {"Ta–Br": 2.57, "Rb–Br": 3.71}, "neighbours": {"Rb": "12 Br at 3.71 Å [RbBr₁₂ cuboctahedron]", "Ta": "6 Br at 2.57 Å [TaBr₆ octahedron]", "Br": "1 Ta at 2.57 Å and 4 Rb at 3.71 Å"}, "lowest_mixture_of_other_formulas": [{"formula": "RbTaBr6", "space_group": "C2/c", "share_of_atoms": 0.556, "formation_energy_eV_per_atom": -1.334, "structure_is_from": "OQMD"}, {"formula": "RbBr", "space_group": "Pm-3m", "share_of_atoms": 0.25, "formation_energy_eV_per_atom": -1.985, "structure_is_from": "the Materials Project"}, {"formula": "Rb2Ta3Br9", "space_group": "C2/m", "share_of_atoms": 0.194, "formation_energy_eV_per_atom": -1.317, "structure_is_from": "Alexandria"}], "energy_above_that_mixture_meV_per_atom": -16}, "notes_on_the_results": {"notes": ["The RbBr in the mixture lies 3 meV per atom below its usual form, which is in space group Fm-3m (COD 9009737).", "Another structure of this formula, one from OQMD in space group C2/m, lies 1 meV per atom above the crystal, which counts as a tie, and has nearly the same volume.", "A distortion to a lower symmetry strains the crystal by up to 0.9% and shifts atoms by up to 0.01 Å, which is averaged out in the structure that is given.", "The band gap is indirect, from a point near k = (0.9, 0.5, 0.04) to Γ. Both edges of the gap belong to the majority spin. The least direct gap within one spin lies at a point near k = (0.59, 0.31, 0.31). Here k is in the reciprocal axes of the conventional cell.", "Its bands and formation energy have no values with spin–orbit coupling, since the further runs for that didn't find the crystal's gap again, even without the coupling. In r²SCAN+rVV10 their gaps are 0.15 eV with it and none without it, on their own k-mesh."], "on_the_method": {"known_error": "On compounds with a large volume per atom in our tests, it missed measured formation enthalpies by 0.06 eV per atom and volumes by 1.7% on average. Its competing phases and elements may have used any of our builds. Put on one zero, their energies agreed within 0.13 meV per atom in nine of ten, but about one magnetic run in fifty ended in another state."}}, "run_times": {"relaxation_and_ground_state": ["The learned potential PET-MAD, first guess at the structure, which DFT may not use (9 atoms): 12 s on 4 vCPUs (AMD EPYC).", "r²SCAN+rVV10 single point, 11 runs: from 7 s (9 atoms, 3×3×3 k-mesh, spin-polarised) to 24 s (18 atoms, 32 k-points, spin-polarised, light settings) on 4 vCPUs (Intel Xeon), summing to 2.7 min.", "r²SCAN+rVV10 single point, 5 runs (18 atoms, spin-polarised): from 4 s (32 k-points, light settings) to 13 s (75 k-points) on 16 vCPUs, summing to 42 s.", "r²SCAN+rVV10 relaxation, 4 runs (spin-polarised): from 6 s (9 atoms, 5×5×5 k-mesh, 2 steps) to 11 s (18 atoms, 64 k-points, 5 steps) on 16 vCPUs (AMD EPYC), summing to 33 s.", "r²SCAN+rVV10 single point with band energies, 2 runs (9 atoms, 5×5×5 k-mesh, spin-polarised): 8 s (bands at 34 k-points) and 9 s (bands at 61 k-points) on 16 vCPUs (AMD EPYC).", "r²SCAN+rVV10 single point with band energies (9 atoms, 50 k-points, bands at 12 k-points, spin-polarised): 24 s on 4 vCPUs (Intel Xeon).", "r²SCAN+rVV10+SOC single point with band energies (9 atoms, 50 k-points, bands at 12 k-points): 36 s on 16 vCPUs (Intel Xeon).", "Together these used 47 vCPU-minutes."]}}